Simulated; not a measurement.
{"material": "amorphous Hf₈₅Y₁₅ oxide", "family": "amorphous high-κ oxides", "design": {"base": "Hf", "second": "Y", "second_percent": 15, "third": null, "third_percent": 0, "fourth": null, "fourth_percent": 0, "nitrogen": 0}, "nominal_atomic_percent": {"Hf": 29.06, "O": 65.81, "Y": 5.13}, "method": "One cell of this glass, which learned potentials quenched from the melt and DFT then relaxed. One cell's values scatter about the glass's. Springs kept the hot anions from pairing. So fast a quench leaves more disorder than a real glass has, and the composition may really crystallise or unmix. VASP then calculated the cells in r²SCAN+rVV10 at one k-point, without spin. A learned potential proposes how the ions follow a strain or a field, and directions in which it slides are pinned. That can leave one cell's modulus a fifth too high. The moduli are Voigt's averages, an upper bound. Neighbours are counted within 1.32 times the cation's usual distance to its three nearest anions, and their means are over the cations. The mean bond length averages each kind of bond's median. The formation energy is from the elements' crystals and molecules, with no correction. The electrons' responses are plain r²SCAN's. The spectrum is of independent electrons on a finer mesh, with the empty bands raised by HSE06's shift. Tauc's line is fitted where α is 30,000 to 200,000 per cm, and no gap is given where it ends well below the cells' lowest transitions. The index is at 633 nm, from ε∞ in a finite field, with that spectrum's dispersion.", "check_against_measurements": {"summary": "Against measurements on dense films and bulk glasses of oxides and oxynitrides, this method's mean error, and its root-mean-square error in a change, were: density 1% low and 5% (45 cases); Young's modulus 18% low and 21% (29 cases); index 1% high and 3% (34 cases); dielectric constant κ 3% low and 37% (76 cases); Tauc gap 13% low and 23% (31 cases, and 1 with no value). Over amorphous materials of all sorts, they were 1% high and 2% for 50 bond lengths, and 1% high and 13% for 53 coordination numbers. No formation energy or thermal conductivity was compared.", "properties": {"density": {"bar": "met", "least_change_taken_as_resolved": "12%"}, "Young's modulus": {"bar": "missed, with an error in a change of 21% (23% among films), against a bar of 11% and 64% for predicting no change", "least_change_taken_as_resolved": "26%"}, "refractive index": {"bar": "missed, with an error in a change of 4.1% among films, against a bar of 3.5% and 19% for predicting no change", "least_change_taken_as_resolved": "7%"}, "dielectric constant κ": {"bar": "missed, with an error in a change of 37% (45% among films), against a bar of 15% and 90% for predicting no change", "least_change_taken_as_resolved": "57%"}, "Tauc gap": {"bar": "missed, with an error in a change of 23%, against a bar of 9% and 39% for predicting no change", "least_change_taken_as_resolved": "26%"}, "mean bond length": {"bar": "missed, with an error in a change of 2.7% among films, against a bar of 2% and 22% for predicting no change", "least_change_taken_as_resolved": "4%"}, "mean coordination number": {"bar": "missed, with an error in a change of 13% (15% among films), against a bar of 10% and 69% for predicting no change", "least_change_taken_as_resolved": "17%"}}}, "atoms_in_the_cell": {"Hf": 29, "O": 64, "Y": 4}, "density_g_per_cm3": 8.86, "youngs_modulus_gpa": 142.32, "mean_coordination": 6.182, "mean_bond_length_angstrom": 2.116, "formation_energy_ev_per_atom": -3.743, "static_dielectric_constant": 18.343, "refractive_index": 2.072, "tauc_gap_ev": 5.42, "bulk_modulus_gpa": 132.765, "shear_modulus_gpa": 53.855, "electronic_dielectric_constant": 4.171, "hse06_gap_between_levels_at_gamma_ev": 5.452, "failures": [], "structure_from_the_learned_potential": {"cubic_cell_side_angstrom": 10.717, "positions_angstrom": {"Hf": [[6.069, 2.776, 5.142], [3.4, 1.465, 6.433], [4.208, 7.653, 1.395], [5.828, 5.815, 4.149], [5.574, 10.607, 8.318], [0.783, 7.224, 6.548], [5.746, 10.642, 3.422], [3.601, 0.357, 0.591], [2.254, 9.22, 3.843], [8.394, 5.719, 6.211], [6.314, 6.904, 8.88], [1.621, 1.963, 3.314], [0.8, 9.834, 1.179], [1.495, 6.11, 0.527], [7.82, 8.726, 5.74], [3.754, 3.801, 0.673], [6.68, 2.621, 1.833], [6.529, 3.126, 8.763], [7.322, 7.951, 2.465], [4.526, 8.635, 5.938], [9.481, 4.565, 9.051], [8.159, 10.393, 10.15], [1.644, 2.869, 9.031], [0.398, 3.936, 5.998], [9.315, 7.45, 10.679], [9.079, 1.611, 6.895], [0.391, 10.391, 8.783], [2.4, 5.312, 3.538], [9.564, 2.304, 0.775]], "O": [[0.117, 3.29, 10.297], [9.678, 9.028, 9.494], [4.987, 1.046, 5.034], [3.08, 2.114, 10.356], [4.394, 10.015, 9.829], [4.792, 1.825, 8.001], [6.557, 4.766, 5.695], [10.634, 5.968, 10.031], [5.286, 7.291, 10.476], [7.654, 9.562, 3.763], [1.732, 3.558, 4.543], [0.776, 5.24, 2.226], [8.247, 9.0, 0.962], [6.806, 1.078, 9.372], [5.659, 9.132, 1.994], [10.39, 3.061, 7.798], [10.232, 0.386, 0.241], [3.955, 5.801, 4.855], [2.455, 4.589, 10.066], [5.987, 7.81, 4.818], [1.055, 5.834, 5.067], [8.107, 6.223, 9.603], [8.408, 3.64, 1.869], [2.95, 9.438, 1.737], [3.807, 10.193, 7.137], [5.053, 1.111, 1.89], [7.955, 4.387, 7.745], [2.279, 0.706, 4.734], [1.829, 10.057, 10.129], [1.91, 0.888, 1.644], [8.846, 10.54, 5.921], [2.518, 7.374, 3.04], [9.365, 4.343, 5.037], [6.91, 9.152, 9.139], [4.673, 7.434, 7.585], [10.26, 5.561, 7.257], [10.346, 1.955, 5.372], [7.913, 1.101, 1.102], [4.286, 3.251, 5.881], [10.422, 2.071, 2.622], [5.88, 3.845, 3.301], [2.184, 3.628, 7.267], [2.4, 8.304, 5.598], [5.799, 6.602, 2.307], [9.323, 0.648, 8.582], [3.437, 5.613, 1.59], [2.736, 7.497, 10.668], [0.352, 7.884, 1.0], [0.375, 9.906, 3.201], [8.62, 6.612, 1.661], [7.354, 7.228, 7.085], [2.185, 6.505, 7.769], [1.664, 1.118, 7.976], [9.581, 7.683, 5.863], [5.663, 3.347, 0.212], [7.157, 1.541, 3.693], [8.257, 3.187, 9.946], [2.937, 3.282, 2.415], [6.225, 9.729, 6.543], [1.003, 8.918, 7.713], [4.185, 9.579, 4.142], [7.178, 2.191, 6.785], [7.925, 6.499, 4.144], [5.477, 4.916, 8.593]], "Y": [[9.289, 0.52, 3.849], [3.829, 5.168, 7.085], [9.448, 5.167, 3.015], [2.958, 8.414, 8.771]]}}, "structure_relaxed_by_dft": {"cubic_cell_side_angstrom": 10.71, "positions_angstrom": {"Hf": [[6.063, 2.772, 5.143], [3.392, 1.454, 6.428], [4.2, 7.653, 1.406], [5.833, 5.806, 4.148], [5.574, 10.595, 8.306], [0.783, 7.214, 6.542], [5.748, 10.639, 3.431], [3.596, 0.354, 0.585], [2.253, 9.231, 3.837], [8.388, 5.707, 6.214], [6.305, 6.899, 8.87], [1.62, 1.966, 3.303], [0.793, 9.826, 1.174], [1.496, 6.114, 0.529], [7.815, 8.721, 5.728], [3.753, 3.805, 0.663], [6.674, 2.622, 1.835], [6.523, 3.121, 8.776], [7.31, 7.942, 2.466], [4.512, 8.615, 5.922], [9.472, 4.568, 9.048], [8.151, 10.39, 10.142], [1.648, 2.878, 9.033], [0.411, 3.928, 5.997], [9.308, 7.444, 10.679], [9.072, 1.615, 6.892], [0.396, 10.388, 8.772], [2.409, 5.301, 3.533], [9.56, 2.305, 0.773]], "O": [[0.121, 3.295, 10.293], [9.691, 9.026, 9.505], [4.986, 1.04, 5.037], [3.082, 2.11, 10.352], [4.394, 10.004, 9.82], [4.789, 1.817, 7.995], [6.563, 4.75, 5.687], [10.622, 5.96, 10.031], [5.292, 7.303, 10.474], [7.658, 9.563, 3.754], [1.753, 3.546, 4.548], [0.785, 5.236, 2.227], [8.222, 8.989, 0.952], [6.802, 1.073, 9.373], [5.644, 9.125, 2.011], [10.378, 3.058, 7.795], [10.222, 0.394, 0.238], [3.963, 5.81, 4.853], [2.453, 4.586, 10.051], [5.989, 7.812, 4.8], [1.057, 5.821, 5.056], [8.104, 6.222, 9.591], [8.4, 3.637, 1.868], [2.935, 9.44, 1.74], [3.802, 10.177, 7.129], [5.044, 1.104, 1.896], [7.942, 4.381, 7.747], [2.284, 0.696, 4.721], [1.832, 10.053, 10.12], [1.9, 0.887, 1.634], [8.84, 10.54, 5.919], [2.536, 7.366, 3.031], [9.362, 4.339, 5.036], [6.913, 9.142, 9.11], [4.664, 7.419, 7.579], [10.256, 5.555, 7.259], [10.35, 1.958, 5.37], [7.909, 1.1, 1.106], [4.283, 3.247, 5.882], [10.415, 2.099, 2.625], [5.856, 3.84, 3.299], [2.174, 3.636, 7.265], [2.391, 8.291, 5.583], [5.79, 6.59, 2.307], [9.313, 0.645, 8.576], [3.432, 5.61, 1.578], [2.739, 7.506, 10.666], [0.35, 7.87, 1.011], [0.363, 9.917, 3.196], [8.612, 6.601, 1.667], [7.337, 7.218, 7.068], [2.174, 6.5, 7.773], [1.668, 1.12, 7.965], [9.576, 7.673, 5.871], [5.664, 3.332, 0.205], [7.153, 1.549, 3.693], [8.256, 3.185, 9.949], [2.929, 3.283, 2.402], [6.215, 9.714, 6.523], [0.999, 8.914, 7.695], [4.181, 9.57, 4.139], [7.17, 2.183, 6.789], [7.917, 6.508, 4.154], [5.472, 4.913, 8.595]], "Y": [[9.283, 0.537, 3.846], [3.83, 5.168, 7.083], [9.452, 5.162, 3.018], [2.956, 8.41, 8.763]]}}, "run_times": ["melt and quench on the learned potential PET-MAD-S 1.6, 6 runs (97 to 102 atoms): 3,943 to 8,044 s each on 4 vCPUs (AMD EPYC, Intel Xeon).", "r²SCAN+rVV10 relaxation in VASP, 6 runs (97 to 102 atoms): 313 to 1,381 s each on 16 vCPUs (AMD EPYC, Intel Xeon).", "r²SCAN response to a field in VASP, 4 runs (97 to 102 atoms): 911 to 1,668 s each on 16 vCPUs (AMD EPYC).", "r²SCAN+rVV10 force constants in VASP, 4 runs (97 to 102 atoms): 541 to 764 s each on 16 vCPUs (AMD EPYC, Intel Xeon).", "r²SCAN+rVV10 elastic constants in VASP, 5 runs (97 to 102 atoms): 650 to 1,457 s each on 16 vCPUs (AMD EPYC, Intel Xeon).", "HSE06 levels in VASP, 4 runs (97 to 102 atoms): 176 to 384 s each on 16 vCPUs (AMD EPYC, Intel Xeon).", "r²SCAN optical spectrum in VASP, 4 runs (97 to 102 atoms): 570 to 704 s each on 16 vCPUs (AMD EPYC, Intel Xeon).", "r²SCAN+rVV10 elastic constants in VASP, with no result: 937 s on 16 vCPUs (AMD EPYC)."]}